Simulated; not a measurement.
{"formula": "FePdSb6", "space_group": "C2/m", "property": "plasma frequency and Fermi velocity", "method": {"name": "r²SCAN", "program": "The DFT code and BoltzTraP2 26.3.1", "known_error": "In our tests on 28 metals, its plasma frequencies missed the measured ones by 13% in the median and were mostly too high, most of all in the magnets Fe and FeSn, at 1.7 and 2.6 times the measured."}, "caution": "Some of these results are doubtful; see the notes after them.", "structure": {"cell": {"a": 13.046, "b": 9.224, "c": 9.251, "beta": 134.79}, "sites": [["Fe", "4e", 0.25, 0.25, 0], ["Pd", "4f", 0.25, 0.25, 0.5], ["Sb", "4i", 0.1506, 0, 0.3021], ["Sb", "4i", 0.1738, 0, 0.0145], ["Sb", "8j", 0.0098, 0.3436, 0.8483], ["Sb", "8j", 0.1553, 0.1622, 0.6657]], "relaxed_in": "r²SCAN", "starting_structure": "a calculated one from the Materials Project"}, "values": {"plasma_frequency_eV": null, "rms_fermi_velocity_1e5_m_per_s": null, "resistivity_times_mean_free_path_1e-16_ohm_m2": null}, "ground_state": {"method": "r²SCAN", "program": "dft", "energy_above_hull_meV_per_atom": 0, "magnetic_order": "none"}, "notes_on_the_results": {"notes": ["BoltzTraP2 interpolated the bands from 8222 irreducible k-points. The sums over the Fermi surface are at 300 K, without spin–orbit coupling. The plasma frequency is Drude's, unscreened. All electrons are taken to have one mean free path λ, which isn't calculated. Correlations that make electrons heavier are left out. The figures below failed a check, so they are only a guide, and aren't given as values.", "The plasma frequency is 0.35 eV normal to the ab plane, 0.25 along a and 0.23 along b, with a root mean square of 0.28. The root-mean-square velocity is 4.01 × 10⁵ m/s. On their own k-mesh, these sums have 0.005 states per eV and atom at the Fermi level.", "The resistivity times λ is 1900 × 10⁻¹⁶ Ω m² at 3° from the normal to the ab plane, 3500 along b and 3600 at 3° from a, with a harmonic mean of 2700. A product of over 999 isn't given as a value, since it is only rough, and the k-mesh's noise can make it far too low.", "With under 0.02 states per eV and atom at the Fermi level the sums are unsure, since the k-meshes may miss or misjudge such small pockets of carriers.", "These figures aren't settled: between the two densest k-meshes that were used, the lowest, the middle and the highest plasma frequency differ by 0.01, 0.01 and 0.03 eV, and their root mean square by 7%.", "The remaining notes are on the crystal's structure and ground state.", "The ground state's bands, in r²SCAN, touch or overlap only slightly, and that functional can close a real gap."]}, "run_times": {"this_property": ["r²SCAN single point with band energies, 20 runs (16 atoms, 4×4×4 k-mesh): from 21 s (bands at 57 k-points) to 3.1 min (bands at 1,028 k-points) on 16 vCPUs (Intel Xeon), summing to 33 min.", "BoltzTraP2, band interpolation and Boltzmann transport, 5 runs (16 atoms, 4 bands): from 2 s (57 irreducible k-points) to 43 s (2,858 irreducible k-points) on 4 vCPUs (Intel Xeon), summing to 54 s.", "BoltzTraP2, band interpolation and Boltzmann transport (16 atoms, 4 bands, 8,222 irreducible k-points): 2.8 min on 32 vCPUs (AMD EPYC).", "Together these used 10 vCPU-hours."]}}